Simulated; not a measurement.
{"formula": "GaP", "space_group": "F-43m", "property": "the optical frequencies, with the atoms that move in each", "method": {"name": "lattice dynamics at Γ, starting from the crystal as relaxed in HSE06+D3", "program": "our DFT code", "run_in": "HSE06+D3", "as_run": ["Our DFT code calculated the vibrations at Γ by perturbation theory in HSE06+D3, for the relaxed crystal."], "in_general": "The harmonic frequencies at the zone centre of the primitive cell are calculated in the ground state's own method and magnetic order, for a metal or an insulator. They leave out the longitudinal shift, anharmonicity and the rest of the zone, so they can't show that a crystal is stable. Against 15 or more crystals' measurements, r²SCAN's and HSE06's highest frequency was typically 2 or 3% off, more if soft. Our DFT code gives the force constants, or VASP the forces on displaced atoms, from which our own scripts take them. The scripts impose the crystal's symmetry and the acoustic sum rule, and find the modes."}, "notes": ["Our DFT code calculated the vibrations at Γ by perturbation theory in HSE06+D3, for the relaxed crystal."], "structure": {"cell": {"a": 5.405}, "sites": [["Ga", "4a", 0, 0, 0], ["P", "4c", 0.25, 0.25, 0.25]], "relaxed_in": "HSE06+D3", "starting_structure": "a measured one from the Crystallography Open Database"}, "values": {"lowest_optical_vibration_at_Γ_in_cm⁻¹": 378, "highest_vibration_at_Γ_without_the_longitudinal_shift_in_cm⁻¹": 378}, "notes_on_the_results": {"notes": ["Optical vibrations at Γ in cm⁻¹: 378 (×3). Its kinetic energy is 69% P and 31% Ga. In a polar crystal these are the transverse frequencies.", "Each element's frequency in cm⁻¹, if one of its atoms moved in every primitive cell, all in step, with the other atoms held, as a root mean square over sites and directions: Ga 209 and P 314. That leaves out the forces between an atom and its own copies, the nearest 3.8 Å away, so an atom that moved alone could be far faster. The root mean square of all the frequencies at Γ, with the three acoustic ones as zero, is 267 cm⁻¹."]}, "run_times": {"this_calculation": ["Our DFT code, HSE06+D3 DFPT Γ-point phonons with their ground state (2 atoms, 7×7×7 k-mesh): 38 s on 16 vCPUs (Intel Xeon)."]}}